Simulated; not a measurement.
{"formula": "GdZnAsO", "space_group": "P4/nmm", "property": "lattice thermal conductivity", "of": {"temperature_K": 600}, "method": {"name": "the phonons' Boltzmann equation with three-phonon, four-phonon and isotope scattering but none by spins, and wave-like tunnelling between branches, on forces from r²SCAN", "program": "The DFT code, phono3py 4.13 and FourPhonon 1.3, with our own scripts for the force constants", "known_error": "In our test of r²SCAN near 300 K on 7 crystals with such strongly damped phonons, it was typically a factor of 1.4 from the measured value, and mostly too low. None of those was a metal or a magnet, or held hydrogen."}, "notes": ["The crystal is taken as perfectly ordered, and any mixing of its elements on one kind of site, as in a solid solution, would usually lower the conductivity, and greatly if their masses differ widely.", "The conductivity is a mean over directions, for the perfect lattice as it is at 0 K, whether or not that survives to this temperature.", "The force constants were fitted to the forces in 90 randomly displaced supercells, with Born charges found by perturbation theory with PBEsol, on the crystal as relaxed in that.", "The forces are those of the antiferromagnetic state that was calculated, at 0 K. Heat that the spins carry is left out, and so is their scattering of phonons. That scattering would lower the lattice's part, above all where the spins are disordered. In our test at 300 K, MnF₂, MnO and MnTe, and NiO and Fe₂O₃ with a U, came out at 0.7 to 1.4 times their measured conductivities, but Cr₂O₃ at 3.4 times.", "The strongest bonds set the cubic forces' share, which says little of a loosely held atom.", "The carriers' medians are weighted by the heat that each mode carries, and that of the free path needn't be the product of the other two. These medians follow whichever modes still carry the heat, so more scattering can raise them.", "The carriers' speed along a direction is only its part that way, and the figures that name no direction are of the mean.", "Branches are counted from the lowest at each wavevector.", "The phonons' mesh has 1,183 wavevectors, and a listed mode's share of the heat is that of all its equivalent wavevectors together. The modes nearest Γ also stand for the longer waves that the mesh misses, so their shares, and those of the lowest frequencies, depend on the mesh.", "Tunnelling between branches is in the conductivity, and is left out of the shares of the heat and of the medians.", "The heat capacity and the diffusivity too are the vibrations' alone.", "Wavevectors q are in the reciprocal axes of the conventional cell.", "The remaining notes are on the crystal's structure and ground state.", "The gap in r²SCAN is typically 20 to 30% too narrow, by our tests.", "r²SCAN can choose the wrong magnetic order, or give one to a crystal that really has none."], "caution": "Some of these results are doubtful; see the notes after them.", "values": {"conductivity_W_per_m_K": 3.0, "conductivity_by_axis_W_per_m_K": {"a": 3.8, "b": 3.8, "c": 1.4}, "isotopically_pure_conductivity_W_per_m_K": 3.0, "conductivity_in_100_nm_grains_W_per_m_K": 2.4, "conductivity_by_axis_within_one_100_nm_grain_W_per_m_K": {"a": 3.2, "b": 3.2, "c": 0.86}, "frequency_below_which_heat_is_carried_in_100_nm_grains_cm-1": {"50%": 74, "90%": 397}, "percent_of_heat_by_the_lowest_three_branches_in_100_nm_grains": 45, "lattice_thermal_diffusivity_mm2_per_s": 1.3, "isochoric_heat_capacity_MJ_per_m3_K": 2.3, "heat_carriers": {"median_free_path_nm": 8.5, "median_speed_km_per_s": 2.2, "median_lifetime_ps": 4.2, "percent_of_heat_capacity_that_carries_half_the_heat": 2.8}, "heat_carriers_along_the_best_direction": {"median_speed_km_per_s": 1.9, "median_lifetime_ps": 3.6, "percent_of_heat_capacity_that_carries_half_the_heat": 2.8}, "heat_carriers_along_the_worst_direction": {"median_speed_km_per_s": 1.8, "median_lifetime_ps": 17, "percent_of_heat_capacity_that_carries_half_the_heat": 0.12}, "frequency_below_which_heat_is_carried_cm-1": {"50%": 61, "90%": 385}, "percent_of_heat_by_frequency_cm-1": {"0 to 50": 42, "50 to 100": 31, "100 to 150": 6, "150 to 200": 2, "200 to 250": 0, "250 to 300": 0, "300 to 350": 3, "350 to 400": 8, "400 to 450": 4, "over 450": 4}, "percent_of_heat_by_branch": {"1": 12, "2": 21, "3": 21, "4": 8, "5": 6, "6": 5, "7 to 24": 27}, "modes_that_carry_the_most_heat": [{"branch": 3, "at": "q = (1/13, 0, 0)", "equivalent_wavevectors": 4, "frequency_cm-1": 32, "speed_km_per_s": 4.8, "lifetime_ps": 35, "percent_of_heat": 5.9}, {"branch": 3, "at": "q = (0, 0, 1/7)", "equivalent_wavevectors": 2, "frequency_cm-1": 20, "speed_km_per_s": 3.8, "lifetime_ps": 91, "percent_of_heat": 3.5}, {"branch": 3, "at": "q = (1/13, 0, 1/7)", "equivalent_wavevectors": 8, "frequency_cm-1": 35, "speed_km_per_s": 4.3, "lifetime_ps": 13, "percent_of_heat": 2.8}, {"branch": 2, "at": "q = (1/13, 0, 1/7)", "equivalent_wavevectors": 8, "frequency_cm-1": 20, "speed_km_per_s": 2.5, "lifetime_ps": 40, "percent_of_heat": 2.7}, {"branch": 2, "at": "q = (1/13, 1/13, 0)", "equivalent_wavevectors": 4, "frequency_cm-1": 28, "speed_km_per_s": 2.8, "lifetime_ps": 45, "percent_of_heat": 2.1}, {"branch": 2, "at": "q = (1/13, 1/13, 1/7)", "equivalent_wavevectors": 8, "frequency_cm-1": 29, "speed_km_per_s": 2.7, "lifetime_ps": 23, "percent_of_heat": 1.7}, {"branch": 2, "at": "q = (1/13, 0, 0)", "equivalent_wavevectors": 4, "frequency_cm-1": 15, "speed_km_per_s": 2.2, "lifetime_ps": 45, "percent_of_heat": 1.6}, {"branch": 1, "at": "q = (1/13, 0, 1/7)", "equivalent_wavevectors": 8, "frequency_cm-1": 18, "speed_km_per_s": 2.2, "lifetime_ps": 23, "percent_of_heat": 1.3}], "heat_capacity_weighted_anharmonic_linewidth_percent_of_frequency": 4.6, "cubic_forces_at_classical_thermal_displacements_percent_of_harmonic": 25, "four_phonon_percent_of_heat_carrying_phonons_scattering": 14, "tunnelling_percent_of_conductivity": 6}, "structure": {"origin_choice": 2, "cell": {"a": 3.967, "c": 8.923}, "sites": [["Gd", "2c", 0.25, 0.25, 0.3738], ["Zn", "2a", 0.75, 0.25, 0], ["As", "2c", 0.25, 0.25, 0.822], ["O", "2b", 0.75, 0.25, 0.5]], "relaxed_in": "r²SCAN", "starting_structure": "a calculated one from the Materials Project"}, "ground_state": {"method": "r²SCAN", "program": "dft", "energy_above_hull_meV_per_atom": 0, "magnetic_order": "antiferromagnetic"}, "notes_on_the_results": {"notes": ["The conductivity would be 17% higher without four-phonon scattering, and 3% lower in the relaxation-time approximation.", "Our own correction for the longest sound waves, which phono3py's mesh samples poorly, gives 9% of the conductivity.", "The grains' walls are taken to scatter every phonon. The conductivity in grains includes 0.19 W/(m K) of tunnelling, which was calculated again with the walls' scattering added to the modes' widths. The values by axis within one grain include tunnelling.", "Tunnelling isn't calculated again for the mean values without four-phonon scattering and with one isotope of each element, but is held at 0.18 W/(m K).", "By the fitted force constants, the lowest optical mode at Γ is 50 cm⁻¹, moving the atoms mostly perpendicular to c, with 41% of its kinetic energy on Gd, 35% on Zn and 21% on As; and the lowest mode of the waves that double the cell, at Z, is 28 cm⁻¹, moving the atoms mostly perpendicular to c, with 88% of its kinetic energy on Gd. Under 40 cm⁻¹ the fit can be off by tens of cm⁻¹, and can hide a weak instability. A mode can be low because its atoms are heavy, so these shares needn't show which atom is held most loosely.", "At 600 K its phonons are strongly damped. Heat then also shifts their frequencies, which is left out, and can change the value by a third or more.", "A separate calculation of its harmonic spectrum, by frozen waves, found no imaginary mode at its own wavevectors."]}, "run_times": {"this_property": ["Drawing of randomly displaced supercells: 1 s on 4 vCPUs (AMD EPYC).", "r²SCAN single point, 80 runs (spin-polarised): from 13 s (32 atoms, 2×2×2 k-mesh) to 53 s (40 atoms, 3×3×3 k-mesh) on 16 vCPUs, summing to 31 min.", "r²SCAN single point, 14 runs (24 atoms, 12 k-points, spin-polarised): 39 to 49 s each on 4 vCPUs (AMD EPYC), summing to 11 min.", "PBEsol single point, 3 runs (8 atoms, spin-polarised): from 8 s (64 k-points) to 25 s (512 k-points) on 4 vCPUs (AMD EPYC), summing to 50 s.", "PBEsol relaxation (8 atoms, 128 k-points, spin-polarised, 5 steps): 20 s on 4 vCPUs (AMD EPYC).", "PBEsol single point with band energies, 4 runs (8 atoms, 294 k-points, spin-polarised): from 22 s (bands at 6 k-points) to 38 s (bands at 101 k-points) on 4 vCPUs (AMD EPYC), summing to 1.8 min.", "PBEsol DFPT permittivity and Born charges with their ground state (8 atoms, 294 k-points, 2,048-point k-mesh for the field's response in a reduced basis, 4,000-point k-mesh for the sum of the electric susceptibility, spin-polarised): 3.5 min on 16 vCPUs (AMD EPYC).", "phono3py and FourPhonon, phonon Boltzmann transport with three-phonon scattering and randomly sampled four-phonon processes, after a fit of force constants to given forces (8 atoms, 1,183 three-phonon q-points): 2.4 min on 16 vCPUs (AMD EPYC).", "Together these used 11 vCPU-hours."]}}